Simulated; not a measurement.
{"material": "W(110) on TaN-ended Ta₂N(10−11) (ε-Fe₂N structure)", "family": "metal films on conducting carbides and nitrides", "design": {"metal": "W(110)", "substrate": "Ta2N(10-11):TaN"}, "interface": "W(110) on TaN-ended Ta₂N(10−11) (ε-Fe₂N structure)", "metal_structure": "bcc", "model": "A clean film on a clean face, at 0 K. It is strained to a common cell with at least six of its atoms to a layer, and never to a smaller one or a multiple of that, even where the two lattices match, so it usually meets the face at many different sites. The work of adhesion is the work to part them, or twice the metal's surface energy if that is less. The contact angle follows from it by the Young–Dupré equation.", "method": "r²SCAN+rVV10 with PAW at 450 eV, in the DFT code. The learned potential PET-MAD searched for the face's reconstruction and the film's placing, and DFT relaxed the lowest that it found, with the ceramic's lower half held and the film's outer layers rigid. There is no dipole correction. Each material's crystal and surface energy, and an insulator's band edges, were calculated once beforehand, and aren't among this design's timed runs.", "check_against_measurements": {"summary": "The work of adhesion was compared with published wetting, mostly read at second hand (Samsonov 1980, Xiao 1996, Nicholas 1998, Frage 2002, and others). Nearly all is of liquid drops, whose works were divided by 0.78, the median ratio of the liquids' measured tensions to the calculated surface energies. Only six pairs on these crystals were scored, too few for a verdict. Changes between Ag, Cu, Co and Ni on TiN were 0.89 J/m² off, against 1.68 for predicting none. The one change of substrate was 2.7 J/m² off, against a single doubtful angle for Co on ZrN, so the least change is supported only for a change of metal. On TiN and TiC, Ag, Cu, Co and Sn came out 0.5 to 1.2 J/m² too high. Pairs that reacted in the laboratory or were disputed were left out, though some are allowed here, such as Co on TiC. The angle was not scored, and the height is unchecked. Those six are all on the rock salt structure. Two that were found later, Cu on Mo₂C and Ag on Ti₂SnC, were missed by 0.1 and 0.2 J/m². The second was calculated to wet fully, so its value is just twice silver's surface energy. The other structures are unchecked, as are films of Sb, Bi and compounds.", "properties": {"work of adhesion": {"bar": "missed, with an error in a change of 1.30 J/m² where at most 0.45 was allowed, on 4 independent changes where 8 were needed", "least_change_taken_as_resolved": "1.5 J/m²"}}}, "warnings": ["This face's ending names its highest atoms, or an ionic crystal's highest cation, which needn't make up its whole outer plane."], "work_of_adhesion_J_per_m2": 3.83, "work_to_part_J_per_m2": 3.83, "work_to_part_before_sides_relax_J_per_m2": 4.6, "work_to_part_by_PET_MAD_J_per_m2": 3.24, "given_back_as_sides_relax_J_per_m2": {"film": 0.22, "ceramic": 0.55}, "contact_angle_degrees": 91, "metal_surface_energy_J_per_m2": 3.91, "ceramic_surface_energy_mean_of_both_faces_J_per_m2": 3.28, "first_layer_above_highest_ceramic_atom_angstrom": 1.59, "first_layer_to_nearest_ceramic_atom": {"W–Ta": {"least_angstrom": 2.57, "mean_angstrom": 2.82, "film_atoms": 10, "film_atoms_near_the_least": 6, "near_means_within_angstrom": 0.35}, "W–N": {"least_angstrom": 2.14, "mean_angstrom": 2.75, "film_atoms": 10, "film_atoms_near_the_least": 5, "near_means_within_angstrom": 0.35}}, "in_the_top_angstrom_of_a_cell_of_the_bare_face": "2 N and 2 Ta", "area_angstrom2": 70.9, "film_principal_strains": [0.0544, -0.0483], "angle_as_laid_between_film_shortest_in_plane_bond_and_face_shortest_repeat_degrees": 0.0, "k_mesh": [5, 2, 1], "crystals": ["Ta₂N is indexed in P-31m, with a = 5.279 Å, c = 4.921 Å, as DFT relaxed it. It started from the Materials Project's entry mp-1079438, which PET-MAD relaxed first."], "structure_relaxed_by_PET_MAD": {"cell_angstrom": [[1.931, 4.913, 0.0], [-12.503, 4.913, 0.0], [0.0, 0.0, 28.792]], "elements": ["Ta", "Ta", "Ta", "Ta", "Ta", "Ta", "N", "N", "Ta", "Ta", "N", "N", "Ta", "Ta", "N", "N", "Ta", "Ta", "Ta", "Ta", "Ta", "Ta", "Ta", "Ta", "N", "N", "Ta", "Ta", "N", "N", "Ta", "Ta", "N", "N", "Ta", "Ta", "Ta", "Ta", "Ta", "Ta", "Ta", "Ta", "N", "N", "Ta", "Ta", "N", "N", "Ta", "Ta", "N", "N", "Ta", "Ta", "W", "W", "W", "W", "W", "W", "W", "W", "W", "W", "W", "W", "W", "W", "W", "W", "W", "W", "W", "W", "W", "W", "W", "W", "W", "W", "W", "W", "W", "W", "W", "W", "W", "W", "W", "W", "W", "W", "W", "W"], "positions_angstrom": [[-0.209, 1.63, 5.5], [-5.495, 6.543, 5.5], [-2.83, 2.124, 5.998], [-8.116, 7.037, 5.998], [-5.138, 3.947, 6.497], [-10.424, 8.86, 6.497], [-3.08, 4.065, 6.634], [-10.296, 4.065, 6.634], [-0.985, 4.128, 6.986], [-8.202, 4.128, 6.986], [0.511, 2.659, 7.172], [-6.705, 2.659, 7.172], [-3.323, 6.01, 7.468], [-10.539, 6.01, 7.468], [-1.179, 6.126, 7.834], [-8.396, 6.126, 7.834], [-0.962, 1.324, 8.128], [-6.248, 6.237, 8.128], [-3.303, 3.172, 8.697], [-8.588, 8.086, 8.697], [0.963, 3.393, 9.16], [-6.253, 3.393, 9.16], [-1.378, 5.267, 9.782], [-8.595, 5.267, 9.782], [-1.171, 0.46, 10.05], [-6.457, 5.374, 10.05], [-4.318, 5.473, 10.301], [-11.527, 5.467, 10.332], [-2.828, 3.952, 10.626], [-10.052, 3.952, 10.661], [-1.353, 2.421, 10.984], [-6.646, 7.349, 10.977], [0.778, 2.484, 11.195], [-4.516, 7.408, 11.166], [-4.332, 2.615, 11.384], [-9.601, 7.515, 11.436], [0.63, 4.464, 11.982], [-6.629, 4.485, 11.948], [-2.508, 4.717, 12.584], [-9.743, 4.728, 12.642], [0.545, 1.599, 13.28], [-4.718, 6.503, 13.202], [-2.595, 6.689, 13.331], [-9.809, 6.676, 13.372], [-2.458, 1.716, 13.713], [-7.741, 6.649, 13.962], [1.025, 5.206, 14.056], [-6.141, 5.181, 13.867], [-4.682, 3.686, 14.228], [-10.056, 8.577, 14.235], [-2.606, 3.694, 14.467], [-7.961, 8.662, 14.732], [-0.566, 3.873, 14.495], [-7.7, 3.838, 14.42], [-16.126, 12.717, 16.635], [-13.208, 12.764, 16.477], [-17.038, 10.266, 16.706], [-14.109, 10.328, 16.612], [-11.167, 10.294, 16.339], [-8.203, 10.193, 16.341], [-10.06, 12.64, 16.613], [-9.183, 7.753, 16.644], [-18.888, 12.675, 16.749], [-17.937, 15.191, 16.724], [-16.974, 13.931, 18.89], [-14.082, 13.94, 18.811], [-17.927, 11.476, 18.886], [-15.016, 11.486, 18.82], [-12.13, 11.49, 18.745], [-9.266, 11.478, 18.788], [-13.111, 9.04, 18.751], [-10.236, 9.05, 18.777], [-7.384, 9.06, 18.834], [-8.336, 6.573, 18.859], [-16.006, 12.715, 21.056], [-13.119, 12.715, 21.056], [-16.971, 10.258, 21.056], [-14.085, 10.258, 21.056], [-11.198, 10.258, 21.056], [-8.311, 10.258, 21.056], [-10.232, 12.715, 21.056], [-9.277, 7.802, 21.056], [-18.892, 12.715, 21.056], [-17.927, 15.171, 21.056], [-16.966, 13.943, 23.292], [-14.08, 13.943, 23.292], [-17.932, 11.486, 23.292], [-15.045, 11.486, 23.292], [-12.159, 11.486, 23.292], [-9.272, 11.486, 23.292], [-13.124, 9.03, 23.292], [-10.237, 9.03, 23.292], [-7.351, 9.03, 23.292], [-8.316, 6.573, 23.292]]}, "structure_relaxed_by_DFT": {"cell_angstrom": [[1.931, 4.913, 0.0], [-12.503, 4.913, 0.0], [0.0, 0.0, 28.792]], "elements": ["Ta", "Ta", "Ta", "Ta", "Ta", "Ta", "N", "N", "Ta", "Ta", "N", "N", "Ta", "Ta", "N", "N", "Ta", "Ta", "Ta", "Ta", "Ta", "Ta", "Ta", "Ta", "N", "N", "Ta", "Ta", "N", "N", "Ta", "Ta", "N", "N", "Ta", "Ta", "Ta", "Ta", "Ta", "Ta", "Ta", "Ta", "N", "N", "Ta", "Ta", "N", "N", "Ta", "Ta", "N", "N", "Ta", "Ta", "W", "W", "W", "W", "W", "W", "W", "W", "W", "W", "W", "W", "W", "W", "W", "W", "W", "W", "W", "W", "W", "W", "W", "W", "W", "W", "W", "W", "W", "W", "W", "W", "W", "W", "W", "W", "W", "W", "W", "W"], "positions_angstrom": [[-0.209, 1.63, 5.5], [-5.495, 6.543, 5.5], [-2.83, 2.124, 5.998], [-8.116, 7.037, 5.998], [-5.138, 3.947, 6.497], [-10.424, 8.86, 6.497], [-3.08, 4.065, 6.634], [-10.296, 4.065, 6.634], [-0.985, 4.128, 6.986], [-8.202, 4.128, 6.986], [0.511, 2.659, 7.172], [-6.705, 2.659, 7.172], [-3.323, 6.01, 7.468], [-10.539, 6.01, 7.468], [-1.179, 6.126, 7.834], [-8.396, 6.126, 7.834], [-0.962, 1.324, 8.128], [-6.248, 6.237, 8.128], [-3.303, 3.172, 8.697], [-8.588, 8.086, 8.697], [0.963, 3.393, 9.16], [-6.253, 3.393, 9.16], [-1.378, 5.267, 9.782], [-8.595, 5.267, 9.782], [-1.171, 0.46, 10.05], [-6.457, 5.374, 10.05], [-4.311, 5.476, 10.28], [-11.522, 5.462, 10.328], [-2.832, 3.943, 10.598], [-10.058, 3.937, 10.658], [-1.357, 2.413, 10.982], [-6.649, 7.344, 10.99], [0.766, 2.475, 11.178], [-4.517, 7.413, 11.144], [-4.319, 2.608, 11.364], [-9.603, 7.506, 11.425], [0.606, 4.456, 11.961], [-6.635, 4.487, 11.929], [-2.524, 4.703, 12.548], [-9.753, 4.703, 12.653], [0.532, 1.565, 13.239], [-4.7, 6.498, 13.155], [-2.591, 6.68, 13.296], [-9.832, 6.655, 13.349], [-2.466, 1.731, 13.701], [-7.753, 6.652, 13.902], [0.988, 5.194, 14.002], [-6.115, 5.192, 13.83], [-4.689, 3.679, 14.172], [-10.09, 8.55, 14.192], [-2.639, 3.764, 14.509], [-7.975, 8.545, 14.924], [-0.603, 3.844, 14.407], [-7.668, 3.812, 14.352], [-16.308, 12.677, 16.539], [-13.363, 12.68, 16.434], [-17.27, 10.257, 16.579], [-14.29, 10.262, 16.472], [-11.318, 10.193, 16.356], [-8.445, 10.155, 16.379], [-10.276, 12.58, 16.557], [-9.407, 7.664, 16.593], [-19.144, 12.703, 16.596], [-18.123, 15.184, 16.672], [-17.174, 13.875, 18.781], [-14.277, 13.892, 18.699], [-18.124, 11.426, 18.783], [-15.224, 11.436, 18.705], [-12.335, 11.431, 18.668], [-9.447, 11.432, 18.722], [-13.32, 8.988, 18.669], [-10.428, 8.999, 18.706], [-7.566, 9.008, 18.758], [-8.51, 6.53, 18.786], [-16.199, 12.666, 20.963], [-13.313, 12.666, 20.963], [-17.165, 10.209, 20.963], [-14.278, 10.209, 20.963], [-11.391, 10.209, 20.963], [-8.505, 10.209, 20.963], [-10.426, 12.666, 20.963], [-9.47, 7.752, 20.963], [-19.086, 12.666, 20.963], [-18.121, 15.122, 20.963], [-17.16, 13.894, 23.198], [-14.273, 13.894, 23.198], [-18.125, 11.437, 23.198], [-15.239, 11.437, 23.198], [-12.352, 11.437, 23.198], [-9.465, 11.437, 23.198], [-13.317, 8.981, 23.198], [-10.431, 8.981, 23.198], [-7.544, 8.981, 23.198], [-8.51, 6.524, 23.198]]}, "notes_on_the_results": {"warnings": ["The ceramic's top, from which the height is taken, is at its highest N, and 0.37 Å above the bare face's. Of the atoms in its outer 1 Å, 1 of 4 N has risen by 0.38 Å, 3 of 6 Ta have risen by 0.10 to 0.36 Å and 1 of 4 N has sunk by 0.17 Å. The rest have kept their heights within 0.1 Å."]}, "run_times": ["search of a film's placings with PET-MAD (94 atoms): 50 s on 16 vCPUs (Intel Xeon).", "r²SCAN+rVV10 relaxation of a slab, 5 runs (40 to 94 atoms): 30 to 342 s each on 16 vCPUs (AMD EPYC)."]}